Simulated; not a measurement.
{"formula": "SrAg2SiSe4", "space_group": "I222", "property": "phonon spectrum", "method": {"name": "harmonic phonons by finite displacements in r²SCAN+rVV10", "program": "The DFT code for the forces and phonopy 4.13 for the dynamical matrices, with our own scripts for the force constants, their interpolation and the sums", "known_error": "In our tests of r²SCAN on insulators without moments, the highest optical frequency at Γ, without any longitudinal shift, was typically 1.3% from the measured one (91 crystals) and the entropy at 298 K 1.2% (62), with nine in ten within about 6 and 4%, but one soft polar mode was 30% too low. Those tests had phonopy's usual interpolation, and not this one, which hasn't been tested against measurement. It's least sure for the softest sound waves, which it can make too stiff or too soft, and so for the displacements, above all in layers, chains or molecules."}, "notes": ["The force constants are from frozen waves at 5 distinct wavevectors, on a superlattice that is at least 12 Å across.", "The LO–TO splitting is from Born charges and ε∞ found by perturbation theory with r²SCAN.", "The optical frequencies at Γ are without the shift of the longitudinal modes.", "The sums over the modes are given whether or not the crystal survives to each temperature, and leave out anharmonicity and thermal expansion.", "An instability between the calculated wavevectors could be missed, as could a weak one to a uniform strain.", "The Debye temperature is that of a Debye spectrum with the same mean frequency, and can lie far from the usual one, which rests on the sound waves.", "Wavevectors q are in the reciprocal axes of the conventional cell.", "The remaining notes are on the crystal's structure and ground state.", "r²SCAN+rVV10 puts Cu's and Ag's filled d levels too high, so such a compound's gap is typically 0.6 to 1.1 eV too narrow, and can close."], "structure": {"cell": {"a": 7.057, "b": 7.105, "c": 7.842}, "sites": [["Ag", "4i", 0, 0, 0.3091], ["Sr", "2b", 0.5, 0, 0], ["Si", "2d", 0, 0.5, 0], ["Se", "8k", 0.1868, 0.3097, 0.1624]], "relaxed_in": "r²SCAN+rVV10", "starting_structure": "a calculated one, made by putting other elements into a structure from the Materials Project or the Crystallography Open Database and relaxing it with the learned potential PET-OMat"}, "values": {"has_imaginary_modes": false, "highest_frequency_cm-1": 430, "optical_frequencies_at_gamma_cm-1": [40, 40, 43, 62, 62, 82, 93, 97, 112, 113, 117, 144, 145, 153, 163, 191, 199, 223, 403, 405, 415], "highest_longitudinal_frequency_at_gamma_cm-1": 428, "frequencies_at_zone_boundary_cm-1": {"q = (0, 1/2, 1/2)": [27, 43, 46, 52, 55, 60, 62, 66, 81, 87, 97, 105, 108, 131, 136, 144, 157, 165, 189, 197, 226, 410, 414, 426], "q = (1/2, 1/2, 0)": [28, 34, 44, 45, 46, 59, 67, 82, 84, 89, 92, 100, 112, 122, 125, 151, 158, 174, 185, 193, 227, 415, 415, 421], "q = (0, 0, 1)": [29, 36, 38, 59, 67, 67, 72, 78, 84, 84, 87, 99, 116, 122, 125, 149, 153, 173, 192, 193, 226, 421, 422, 430], "q = (1/2, 0, 1/2)": [32, 45, 47, 51, 52, 56, 68, 77, 79, 83, 96, 99, 111, 119, 131, 149, 161, 175, 186, 193, 228, 409, 421, 421]}, "dispersion_cm-1": {"(ζ, 0, 0)": {"ζ = 0": [0, 0, 0, 40, 41, 43, 62, 65, 82, 93, 111, 112, 113, 117, 145, 145, 153, 163, 198, 199, 223, 403, 415, 423], "ζ = 1/4*": [20, 22, 35, 43, 49, 53, 62, 68, 79, 86, 103, 111, 117, 117, 121, 153, 161, 167, 194, 197, 225, 406, 416, 422], "ζ = 1/2*": [29, 36, 42, 55, 56, 59, 61, 72, 80, 86, 94, 110, 112, 118, 122, 149, 166, 170, 184, 195, 228, 413, 420, 421], "ζ = 3/4*": [30, 39, 44, 55, 61, 64, 65, 72, 81, 87, 87, 115, 116, 120, 131, 142, 158, 172, 189, 190, 229, 420, 420, 427], "ζ = 1": [29, 36, 38, 59, 67, 67, 72, 78, 84, 84, 87, 99, 116, 122, 125, 149, 153, 173, 192, 193, 226, 421, 422, 430]}, "(0, ζ, 0)": {"ζ = 0": [0, 0, 0, 41, 41, 43, 62, 62, 92, 97, 110, 112, 113, 120, 144, 145, 153, 163, 191, 202, 223, 403, 405, 428], "ζ = 1/4*": [22, 23, 36, 37, 45, 49, 61, 61, 88, 93, 102, 112, 116, 121, 141, 143, 158, 161, 191, 200, 225, 405, 408, 427], "ζ = 1/2*": [30, 40, 42, 52, 52, 58, 65, 67, 77, 87, 96, 111, 119, 122, 132, 143, 155, 166, 191, 195, 227, 412, 413, 427], "ζ = 3/4*": [30, 38, 44, 54, 63, 65, 70, 74, 82, 83, 91, 112, 118, 119, 123, 147, 153, 171, 192, 193, 227, 419, 419, 429], "ζ = 1": [29, 36, 38, 59, 67, 67, 72, 78, 84, 84, 87, 99, 116, 122, 125, 149, 153, 173, 192, 193, 226, 421, 422, 430]}, "(0, 0, ζ)": {"ζ = 0": [0, 0, 0, 40, 41, 45, 62, 62, 82, 93, 97, 112, 117, 130, 144, 145, 153, 172, 191, 199, 223, 405, 415, 421], "ζ = 1/4*": [18, 20, 29, 42, 42, 51, 60, 62, 86, 92, 98, 104, 115, 132, 138, 145, 158, 170, 191, 199, 224, 408, 417, 420], "ζ = 1/2*": [29, 32, 34, 49, 50, 61, 61, 78, 88, 90, 92, 97, 115, 121, 135, 147, 160, 168, 191, 198, 225, 414, 419, 422], "ζ = 3/4*": [32, 34, 36, 58, 61, 64, 68, 83, 85, 87, 92, 102, 107, 121, 129, 149, 156, 171, 191, 195, 226, 419, 421, 428], "ζ = 1": [29, 36, 38, 59, 67, 67, 72, 78, 84, 84, 87, 99, 116, 122, 125, 149, 153, 173, 192, 193, 226, 421, 422, 430]}}, "density_of_states": {"bin_width_cm-1": 25, "percent_of_modes": [1, 15, 16, 14, 11, 8, 9, 8, 0, 4, 0, 0, 0, 0, 0, 0, 11, 1]}, "mean_frequency_cm-1": 145, "mean_frequency_by_element_cm-1": {"Ag": 76, "Sr": 86, "Si": 365, "Se": 139}, "debye_temperature_of_the_mean_frequency_K": 278, "widest_gap_cm-1": 174, "branch_groups": [{"branches": 18, "range_cm-1": [0, 175], "kinetic_energy_percent": {"Se": 51, "Ag": 29, "Sr": 17}}, {"branches": 2, "range_cm-1": [184, 202], "kinetic_energy_percent": {"Se": 65, "Ag": 34}}, {"branches": 1, "range_cm-1": [223, 229], "kinetic_energy_percent": {"Se": 98}}, {"branches": 3, "range_cm-1": [403, 430], "kinetic_energy_percent": {"Si": 83, "Se": 17}}], "zero_point_energy_meV_per_atom": 27.0, "vibrational_free_energy_meV_per_atom": {"50 K": 25, "100 K": 18, "200 K": -9, "298 K": -46, "600 K": -206, "1000 K": -476}, "vibrational_entropy_J_per_K_mol_atoms": {"50 K": 8.1, "100 K": 18.5, "200 K": 32.4, "298 K": 41.6, "600 K": 58.4, "1000 K": 71.0}, "isochoric_heat_capacity_J_per_K_mol_atoms": {"50 K": 11.6, "100 K": 17.9, "200 K": 22.1, "298 K": 23.5, "600 K": 24.5, "1000 K": 24.8}, "isochoric_specific_heat_at_298_K_J_per_g_K": 0.29, "mean_on_site_force_constant_N_per_m": {"Ag": 53, "Sr": 43, "Si": 243, "Se": 120}, "rms_displacement_along_one_axis_at_298_K_Å": {"Ag": 0.17, "Sr": 0.135, "Si": 0.102, "Se": 0.118}, "rms_displacement_along_one_axis_at_0_K_Å": {"Ag": 0.054, "Sr": 0.051, "Si": 0.049, "Se": 0.046}, "rms_displacement_by_axis_at_298_K_Å": {"Ag": {"a": 0.133, "b": 0.164, "c": 0.204}, "Sr": {"a": 0.151, "b": 0.138, "c": 0.111}, "Si": {"a": 0.096, "b": 0.104, "c": 0.106}, "Se": {"a": 0.11, "b": 0.117, "c": 0.126}}}, "ground_state": {"method": "r²SCAN+rVV10", "program": "dft", "energy_above_hull_meV_per_atom": 0, "magnetic_order": "none"}, "notes_on_the_results": {"notes": ["For the interpolation, each force constant, apart from the dipoles' part, which is summed by Ewald's method, is shared among its pair's periodic images, with weights that fall as the seventh power of their distance, and the shares are then adjusted to meet Born and Huang's conditions of rotational invariance and zero stress. That leaves the modes at the superlattice's own wavevectors as they were calculated.", "The zone's boundary is listed only where a wave doubles the cell. The softest mode there has 86% of its kinetic energy on Ag and 13% on Se, and moves the atoms mostly along c. Ag moves furthest.", "The dispersion's lines are in the reciprocal axes of the conventional cell, and run from Γ up to the wave that doubles the primitive cell. A point with * is interpolated, which is least sure for the lowest branches, and can make a real mode imaginary, or an imaginary one real. At ζ = 0 the longitudinal modes have their shift for that direction."]}, "run_times": {"this_property": ["r²SCAN+rVV10 single point (8 atoms, 256 k-points): 34 s on 4 vCPUs (AMD EPYC).", "r²SCAN+rVV10 single point, 57 runs: from 14 s (8 atoms, 256 k-points) to 44 s (16 atoms, 128 k-points) on 16 vCPUs (AMD EPYC), summing to 29 min.", "r²SCAN DFPT permittivity and Born charges with their ground state (8 atoms, 108 k-points, 500-point k-mesh for the density and further k-points of its own for the field's response): 49 s on 16 vCPUs (AMD EPYC).", "phonopy, phonon spectrum and thermal properties from given force constants (8 atoms): 2 s on 4 vCPUs (AMD EPYC).", "phonopy, phonon spectrum and thermal properties from given force constants (8 atoms): 7 s on 1 vCPU (Intel Xeon).", "phonopy, phonon density of states from given force constants (8 atoms): 3 s on 1 vCPU (Intel Xeon).", "phonopy, phonon dispersion from given force constants (8 atoms): 1 s on 1 vCPU (Intel Xeon).", "Together these used 8.0 vCPU-hours."]}}